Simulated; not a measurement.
{"formula": "MgFeO(PO4)", "space_group": "Cc", "property": "orbital make-up of the electronic states", "method": {"name": "r²SCAN+U (U = 2.5 eV on Fe), with Löwdin's projections of the states", "program": "our DFT code", "known_error": "In our tests on eleven compounds of Cr to Ni, VASP's U, which acts on other orbitals than our DFT code's, gave the d states 1 to 9 points more of the valence edge, in one made the lowest empty state another band's, and moved the d states' centre up by up to 0.4 eV and the anion's p down by up to 0.6 in the five where those were compared, while another choice of orbitals often changes a share by 10 to 60% of itself."}, "notes": ["Our DFT code projects the states on free atoms' orbitals, made orthogonal by Löwdin's method, and our own script averages over energy, so counts and shares are approximate.", "A shell's centre is the mean energy of the middle 80% of its filled states, over all its element's atoms, and its marks are the means around their 10% and 90% points. Its count includes its share of the bonds, so a formally empty shell has one too.", "What a shell has below the lowest energy that is counted, as in the 2s bands of N, O and F, is left out, so its count can be short.", "Energies are from the valence-band top, and states are counted down to −12 eV. A shell may have gaps between its marks, so its centre is a mean and needn't be a level. Weight in a distant band can pull a mark far out, and the centre too.", "The U lowers the filled states of the shell that it acts on and raises the empty ones, so these figures depend on its size.", "The shares of the highest filled and the lowest empty state are means over any states that are degenerate with them. Those within 0.3 eV can differ, since a flatter band nearby can outweigh that state.", "The rest of the states lies in shells that aren't named, such as most elements' outer s, or in no orbital, as between the atoms. Most metals' empty p shells aren't projected on, so their neighbours' counts and shares take in part of that weight.", "The remaining notes are on the crystal's structure and ground state.", "In our tests on oxides, the gap in r²SCAN with a U missed measured ones by 0.5 eV on average, and was about as often too wide as too narrow.", "r²SCAN+U can choose the wrong magnetic order, or give one to a crystal that really has none."], "structure": {"cell": {"a": 6.859, "b": 8.124, "c": 6.893, "beta": 113.28}, "sites": [["Mg", "4a", 0, 0.1796, 0], ["Fe", "4a", 0.0698, 0.4864, 0.8047], ["P", "4a", 0.0883, 0.1493, 0.5615], ["O", "4a", 0.0236, 0.2422, 0.7218], ["O", "4a", 0.0738, 0.411, 0.0643], ["O", "4a", 0.1851, 0.2727, 0.4552], ["O", "4a", 0.2375, 0.0049, 0.672], ["O", "4a", 0.3972, 0.4419, 0.8966]], "relaxed_in": "r²SCAN+U (U = 2.5 eV on Fe)", "starting_structure": "a calculated one from the Alexandria database"}, "values": {"filled_shells": {"Fe 3d": {"electrons_per_atom": 5.6, "centre_eV": -5.68, "lower_mark_eV": -7.3, "upper_mark_eV": -1.7}, "P 3p": {"electrons_per_atom": 1.0, "centre_eV": -6.01, "lower_mark_eV": -7.3, "upper_mark_eV": -3.6}, "O 2p": {"electrons_per_atom": 5.2, "centre_eV": -3.46, "lower_mark_eV": -7.0, "upper_mark_eV": -1.1}}, "shares_within_0.3_eV_of_the_valence_band_top_percent": {"O 2p": 71, "Fe 3d": 22, "the rest": 6}, "shares_within_0.3_eV_of_the_conduction_band_bottom_percent": {"Fe 3d": 94, "O 2p": 5, "the rest": 1}, "shares_of_the_highest_filled_state_percent": {"O 2p": 74, "Fe 3d": 20, "the rest": 6}, "shares_of_the_lowest_empty_state_percent": {"Fe 3d": 94, "O 2p": 4, "the rest": 1}}, "ground_state": {"method": "r²SCAN+U", "program": "our DFT code", "energy_above_hull_meV_per_atom": 67, "magnetic_order": "antiferromagnetic"}, "run_times": {"this_property": ["Our DFT code, r²SCAN+U single point with density of states (32 atoms, 48 k-points, 567-point k-mesh for the density of states, spin-polarised): 4.5 min on 16 vCPUs (AMD EPYC)."]}}